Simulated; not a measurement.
{"formula": "C6H7ClINO4", "space_group": "P-1", "property": "relaxed structure and formation energy", "method": {"name": "r²SCAN+rVV10", "program": "dft", "known_error": "On molecular and organic crystals with hydrogen in our tests, none with a Hubbard U, it put 14 formation energies 0.1 eV per atom below their measured enthalpies, and made volumes 5% too small, on average. Its competing phases and elements may have used any of our builds. Put on one zero, their energies agreed within 0.13 meV per atom in nine of ten, but about one magnetic run in fifty ended in another state."}, "notes": ["The values with spin–orbit coupling rest on a further run, with no atom moved. All the others leave it out.", "The hull is built from a list of measured and predicted phases of these elements, in the same method. Most of those were relaxed by a learned potential and then loosely by DFT, which in a few left the potential's cell as it was.", "The formation energy leaves out zero-point energy, which matters with so much hydrogen, and in our tests those of compounds rich in N–H bonds lay 0.06 to 0.19 eV per atom below their measured enthalpies.", "The cohesive energy is relative to free atoms, and not to free molecules.", "An organic compound can lie far above the hull and still keep, since its bonds change only over high barriers.", "The groups are judged by their atoms' distances, and leave out bonds to metals.", "A label such as C1 counts that element's sites, in the structure's order.", "The formation energy is relative to graphite, H₂ molecules, O₂ molecules, N₂ molecules, solid I₂ and Cl₂ molecules.", "Our list of phases has no other structure of this formula, so none was compared.", "In a crystal of molecules, the gap in r²SCAN+rVV10 was typically 35 to 45% narrower than by G₀W₀ in our tests.", "With spin–orbit coupling a gap in r²SCAN+rVV10 is usually too narrow, so it needn't be nearer the real one than the gap without."], "structure": {"cell": {"a": 4.871, "b": 7.182, "c": 13.377, "alpha": 87.95, "beta": 87.64, "gamma": 74.18}, "sites": [["C", "2i", 0.0201, 0.2565, 0.2025], ["C", "2i", 0.0385, 0.873, 0.7265], ["C", "2i", 0.0563, 0.1295, 0.3698], ["C", "2i", 0.1701, 0.3877, 0.2241], ["C", "2i", 0.206, 0.2606, 0.3927], ["C", "2i", 0.2651, 0.3896, 0.3205], ["H", "2i", 0.0107, 0.0283, 0.4254], ["H", "2i", 0.0893, 0.2401, 0.0486], ["H", "2i", 0.1553, 0.9751, 0.745], ["H", "2i", 0.1666, 0.8577, 0.9079], ["H", "2i", 0.223, 0.6168, 0.9184], ["H", "2i", 0.2073, 0.4908, 0.1676], ["H", "2i", 0.3805, 0.4924, 0.3384], ["O", "2i", 0.2016, 0.8259, 0.0951], ["O", "2i", 0.3289, 0.3381, 0.9585], ["O", "2i", 0.4294, 0.0214, 0.8937], ["O", "2i", 0.4395, 0.289, 0.7859], ["N", "2i", 0.0774, 0.7456, 0.8994], ["I", "2i", 0.3306, 0.2677, 0.5403], ["Cl", "2i", 0.5002, 0.204, 0.884]], "relaxed_in": "r²SCAN+rVV10", "before_relaxation": {"source": "a measured one from the Crystallography Open Database", "space_group": "P-1", "cell": {"a": 5.105, "b": 7.245, "c": 13.359, "alpha": 89.47, "beta": 88.74, "gamma": 74.61}, "sites": [["C", "2i", 0.0315, 0.2457, 0.2062], ["C", "2i", 0.0309, 0.8743, 0.7236], ["C", "2i", 0.0591, 0.1326, 0.3724], ["C", "2i", 0.1789, 0.3708, 0.2285], ["C", "2i", 0.2064, 0.2578, 0.3963], ["C", "2i", 0.2694, 0.3764, 0.3249], ["H", "2i", 0.0193, 0.0515, 0.4214], ["H", "2i", 0.0748, 0.2111, 0.0615], ["H", "2i", 0.1318, 0.959, 0.74], ["H", "2i", 0.159, 0.8471, 0.8993], ["H", "2i", 0.1738, 0.645, 0.9115], ["H", "2i", 0.2182, 0.4518, 0.1793], ["H", "2i", 0.3722, 0.46, 0.341], ["O", "2i", 0.2516, 0.8204, 0.0874], ["O", "2i", 0.3186, 0.3472, 0.9662], ["O", "2i", 0.3836, 0.0539, 0.8897], ["O", "2i", 0.4215, 0.3183, 0.7971], ["N", "2i", 0.0662, 0.7593, 0.8958], ["I", "2i", 0.3243, 0.2699, 0.5441], ["Cl", "2i", 0.4687, 0.2235, 0.8904]]}}, "values": {"formation_energy_eV_per_atom": -0.114, "energy_above_hull_meV_per_atom": 599, "cohesive_energy_eV_per_atom": 4.19, "band_gap_eV": 3.83, "gap_is_direct": false, "least_direct_gap_eV": 3.93, "density_g_per_cm3": 2.36, "volume_Å3_per_atom": 11.24, "magnetic_order": "none", "formation_energy_with_spin_orbit_eV_per_atom": -0.113, "band_gap_with_spin_orbit_eV": 3.7, "least_direct_gap_with_spin_orbit_eV": 3.8, "covalent_groups_of_non_metals_per_formula_unit": {"C6H7IN": 1, "ClO4": 1}, "dimensions_of_bonding": 0, "is_polar": false, "nearest_neighbours_Å": {"H–N": 1.03, "C–H": 1.08, "C–C": 1.38, "O–Cl": 1.44, "C–I": 2.1}, "neighbours": {"C1": "2 C at 1.38 and 1.39 Å and 1 N at 1.46 Å", "C2, C3, C4 and C6": "1 H at 1.08 Å and 2 C at 1.38 to 1.39 Å (C–C–C 119 to 120°)", "C5": "2 C at 1.39 Å (121° apart) and 1 I at 2.10 Å", "H1, H3, H6 and H7": "1 C at 1.08 Å", "H2, H4 and H5": "1 N at 1.03 Å, facing 1 O at 1.89 to 1.99 Å (N–H···O 153 to 161°)", "O1, O2, O3 and O4": "1 Cl at 1.44 to 1.48 Å", "N": "3 H at 1.03 Å and 1 C at 1.46 Å", "I": "1 C at 2.10 Å", "Cl": "4 O (1 at 1.44, 2 at 1.45 and 1 at 1.48 Å)"}, "lowest_mixture_of_other_formulas": [{"formula": "(H3O)Cl·3H2O", "space_group": "P2_1", "share_of_atoms": 0.233, "formation_energy_eV_per_atom": -1.045, "structure_is_by_analogy": true}, {"formula": "C", "share_of_atoms": 0.233}, {"formula": "CO2", "space_group": "Pa-3", "share_of_atoms": 0.2, "formation_energy_eV_per_atom": -1.384, "structure_is_from": "the Materials Project"}, {"formula": "NH4Cl", "space_group": "P-43m", "share_of_atoms": 0.2, "formation_energy_eV_per_atom": -0.706, "structure_is_from": "the Materials Project"}, {"formula": "NH4I3", "space_group": "Pnma", "share_of_atoms": 0.133, "formation_energy_eV_per_atom": -0.387, "structure_is_from": "the Materials Project"}], "energy_above_that_mixture_meV_per_atom": 599}, "measured": ["Measured at 298 K: a = 5.105 Å, b = 7.245 Å, c = 13.359 Å, α = 89.47°, β = 88.74° and γ = 74.61° (Acta Crystallographica E, 2010; COD 2225530). The relaxed volume is 5.6% smaller. In the measured cell, the relaxed fractional coordinates put the farthest atom 0.31 Å from its measured place. One Cl atom's 4 nearest O in the measured crystal lie at a mean of 1.42 Å, and in the relaxed one the same atoms lie at a mean of 1.45 Å. Either the calculation or the measurement may be at fault, since published coordinates are often much less sure than the cell.", "Measured: volume 11.91 Å³/atom (298 K, diffraction)."], "notes_on_the_results": {"notes": ["DFT reaches this structure both by itself and after a learned potential has taken the relaxation's first steps. No distortion of lower symmetry was looked for, except any that an order of spins or orbitals brings, so the crystal may be unstable against one.", "Its volume ends 6% smaller than in the measured structure from which it began. The calculation leaves out thermal and zero-point expansion.", "The strongest bonds, judged by their lengths, form separate C₆H₇NI and ClO₄ groups, and the shortest contact between those is H–O at 1.89 Å. Between atoms other than H it is O–N at 2.82 Å.", "The relaxed crystal is itself among the listed phases, and the Materials Project or the COD lists a sample in its space group.", "No moments survive from a start with parallel spins.", "The band gap is indirect, from a point near k = (0.13, 0.14, 0.19) to the zone-boundary point k = (0, 0.5, 0). The least direct gap lies at a point near k = (0.12, 0.08, 0.24). Here k is in the reciprocal axes of the conventional cell."]}, "run_times": {"relaxation_and_ground_state": ["The learned potential PET-MAD, first guess at the structure, which DFT may not use (40 atoms): 30 s on 4 vCPUs (AMD EPYC).", "r²SCAN+rVV10 single point, 3 runs (40 atoms): from 8 s (16 k-points) to 17 s (24 k-points, spin-polarised) on 16 vCPUs (AMD EPYC), summing to 39 s.", "r²SCAN+rVV10 relaxation, 4 runs (40 atoms): from 11 s (24 k-points, 2 steps) to 29 s (24 k-points, 12 steps) on 16 vCPUs (AMD EPYC), summing to 90 s.", "r²SCAN+rVV10 single point with band energies, 3 runs (40 atoms, 24 k-points): from 14 s (bands at 45 k-points) to 17 s (bands at 109 k-points) on 16 vCPUs (AMD EPYC), summing to 47 s.", "r²SCAN+rVV10+SOC single point with band energies, 2 runs (40 atoms, 16 k-points): 18 s (bands at 13 k-points) and 37 s (with a search for the band edges over many further k-points) on 16 vCPUs (AMD EPYC).", "Together these used 64 vCPU-minutes."]}}